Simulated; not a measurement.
{"formula": "CoP2", "space_group": "P2_1/c", "property": "dielectric response", "method": {"name": "r²SCAN perturbation theory, at 0 K", "program": "dft", "known_error": "In our tests against measurements, in r²SCAN, electronic permittivities over 5, in transition metals' compounds, were typically 16% too high (12 crystals), and static ones from 20 to 40 were 16% off (20, mostly measured at room temperature)."}, "notes": ["In our tests on crystals that have gaps under 1.5 eV and no Pb or Bi, the electronic permittivity was up to 40% off.", "The indices and the reflectance, at normal incidence, hold well below the gap and above the vibrations, and the polarisability is by Clausius and Mossotti's relation. A single permittivity is a mean over directions, and the single index and the reflectance follow from the mean electronic permittivity. The principal indices are listed lowest first, and the birefringence is their spread.", "Tensors have x along a and y in the plane of a and b, and a Born tensor is that of the atom at its site's listed position, with a row for each direction of the field. An element's sites are numbered in the structure's order.", "The listed frequencies are harmonic, at Γ and transverse, with each degenerate set given once. Stability away from Γ wasn't calculated."], "caution": "Some of these results are doubtful; see the notes after them.", "values": {"static_permittivity": 29.5, "electronic_permittivity": 21.1, "ionic_permittivity": 8.42, "refractive_index": 4.6, "principal_refractive_indices": [4.512, 4.544, 4.729], "birefringence": 0.217, "reflectance_below_the_gap": 0.413, "electronic_polarisability_Å3_per_formula_unit": 8.06, "static_permittivity_tensor": [[29.6, 0, 2.8], [0, 27.0, 0], [2.8, 0, 32.1]], "electronic_permittivity_tensor": [[21.5, 0, 0.9], [0, 20.4, 0], [0.9, 0, 21.5]], "born_charges_e": [{"site": "Co", "mean": -5.11, "tensor": [[-5.04, -0.09, -0.6], [-0.45, -4.64, 0.32], [-0.16, 0.14, -5.64]]}, {"site": "P1", "mean": 2.83, "tensor": [[3.11, -0.02, -0.03], [0.09, 2.41, -0.16], [0.26, -0.16, 2.98]]}, {"site": "P2", "mean": 2.28, "tensor": [[1.93, 0.03, 0.64], [0.04, 2.23, -0.25], [-0.1, 0.05, 2.67]]}], "infrared_active_frequencies_cm-1": [224, 236, 296, 298, 317, 326, 347, 353, 357, 375, 389, 439, 442, 468, 470], "permittivity_that_each_adds": [0.0, 0.21, 0.02, 0.07, 0.15, 1.07, 1.67, 0.73, 2.17, 0.58, 0.57, 0.31, 0.34, 0.37, 0.16], "other_optical_frequencies_cm-1": [167, 170, 215, 219, 281, 295, 298, 309, 327, 330, 360, 362, 378, 386, 423, 458, 477, 496], "highest_polar_longitudinal_frequency_cm-1": 490}, "structure": {"cell": {"a": 5.519, "b": 5.523, "c": 5.586, "beta": 114.34}, "sites": [["Co", "4e", 0.2279, 0.0019, 0.2123], ["P", "4e", 0.1607, 0.1279, 0.8187], ["P", "4e", 0.3424, 0.6262, 0.1327]], "relaxed_in": "r²SCAN", "starting_structure": "a measured one from the Crystallography Open Database"}, "ground_state": {"method": "r²SCAN", "program": "dft", "energy_above_hull_meV_per_atom": 0, "magnetic_order": "none"}, "notes_on_the_results": {"notes": ["The k-mesh may be coarse for the vibrations. It wasn't refined further, since a small error in their forces would change the static permittivity by under 4%.", "The least direct gap is only 0.58 eV in r²SCAN, whose gaps are usually too narrow, so the electronic permittivity and the figures that follow from it may be too large. In our tests r²SCAN's ε∞ was 7% above measurement in GaAs, but 29% in Cu₂O, whose band edge has d states.", "Of the 8.42 that the ions add to the mean permittivity, 2.17 comes from the vibration at 357 cm⁻¹ (kinetic energy 67% P and 33% Co), 1.67 from that at 347 cm⁻¹ (78% P and 22% Co) and 1.07 from that at 326 cm⁻¹ (75% P and 25% Co). The lowest vibration that adds 0.1 or more is at 236 cm⁻¹ (54% P and 46% Co), and adds 0.21. The polar vibrations' mean frequency, weighted by what each adds and taken over inverse squares, is 355 cm⁻¹.", "The lowest optical vibration's kinetic energy is 60% P and 40% Co, and the highest one's 100% P.", "The structure's symmetry forbids piezoelectricity.", "The remaining notes are on the crystal's structure and ground state.", "Learned potentials relaxed some other structures of this formula and put them higher, and DFT didn't calculate them, so one may still be lower.", "At its size, the gap in r²SCAN is typically 20 to 40% too narrow, by our tests, and can be under half the real one."]}, "run_times": {"this_property": ["r²SCAN DFPT Γ-point phonons, permittivity and Born charges with their ground state (12 atoms, 252 k-points, 252-point k-mesh for the density and further k-points of its own for the field's response): 74 s on 16 vCPUs (AMD EPYC)."]}}